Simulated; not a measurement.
{"formula": "La4Ag2N", "space_group": "I4/mmm", "property": "relaxed structure and formation energy", "method": {"name": "r²SCAN", "program": "dft", "known_error": "On alloys and other crystals with few anions or none in our tests, it missed measured formation enthalpies by 0.05 eV per atom and volumes by 1.5% on average. Its competing phases and elements may have used any of our builds. Put on one zero, their energies agreed within 0.13 meV per atom in nine of ten, but about one magnetic run in fifty ended in another state."}, "notes": ["A learned potential took the relaxation's first steps, and DFT finished it. No distortion of lower symmetry was looked for, except any that an order of spins or orbitals brings, so the crystal may be unstable against one.", "The hull is built from a list of measured and predicted phases of these elements, in the same method. Most of those were relaxed by a learned potential and then loosely by DFT, which in a few left the potential's cell as it was.", "In our tests the cohesive energies of 22 transition metals missed by 0.4 eV per atom on average, and a compound carries its elements' errors in proportion.", "The states at the Fermi level are averaged over about 0.1 eV.", "A label such as La1 counts that element's sites, in the structure's order.", "The formation energy is relative to double hcp La, fcc Ag and N₂ molecules."], "caution": "Some of these results are doubtful; see the notes after them.", "values": {"formation_energy_eV_per_atom": -0.558, "energy_above_hull_meV_per_atom": 60, "cohesive_energy_eV_per_atom": 4.31, "band_gap_eV": 0.0, "states_at_fermi_level_per_eV_per_atom": 0.94, "unenhanced_sommerfeld_coefficient_mJ_per_K2_per_mol_of_atoms": 2.21, "density_g_per_cm3": 6.61, "volume_Å3_per_atom": 28.18, "magnetic_order": "ferromagnetic", "kind_of_order_is_decided_in_this_method": false, "net_moment_μB_per_formula_unit": 0.37, "dimensions_of_bonding": 3, "is_polar": false, "nearest_neighbours_Å": {"La–N": 2.57, "La–Ag": 2.98}, "neighbours": {"La1": "2 N at 2.57 Å (180° apart), 4 Ag at 3.20 Å and 8 La (4 at 3.63 and 4 at 3.64 Å)", "La2": "1 N at 2.59 Å, 5 Ag (1 at 2.98 and 4 at 3.69 Å) and 4 La at 3.64 Å", "Ag": "9 La (1 at 2.98, 4 at 3.20 and 4 at 3.69 Å)", "N": "6 La (4 at 2.57 and 2 at 2.59 Å) [NLa₆ octahedron]"}, "shortest_distances_of_other_pairs_Å": {"Ag–Ag": 3.83}, "lowest_mixture_of_other_formulas": [{"formula": "La3AgN", "space_group": "Pnma", "share_of_atoms": 0.714, "formation_energy_eV_per_atom": -0.757, "structure_is_by_analogy": true}, {"formula": "LaAg", "space_group": "Pnma", "share_of_atoms": 0.286, "formation_energy_eV_per_atom": -0.268, "structure_is_by_analogy": true}], "energy_above_that_mixture_meV_per_atom": 60}, "structure": {"cell": {"a": 5.133, "c": 14.971}, "sites": [["La", "4c", 0, 0.5, 0], ["La", "4e", 0, 0, 0.1728], ["Ag", "4e", 0, 0, 0.372], ["N", "2a", 0, 0, 0]], "relaxed_in": "r²SCAN", "before_relaxation": {"source": "a calculated one from the Alexandria database", "space_group": "I4/mmm", "cell": {"a": 5.128, "c": 15.132}, "sites": [["La", "4c", 0, 0.5, 0], ["La", "4e", 0, 0, 0.1703], ["Ag", "4e", 0, 0, 0.37], ["N", "2a", 0, 0, 0]]}}, "notes_on_the_results": {"notes": ["Its moments are too faint for the states to be ranked, so the kind of order isn't decided.", "Another structure of this formula, one from Alexandria in space group C2/m, lies 46 meV per atom below the crystal. That structure has a formation energy of −0.604 eV per atom and 27.0 Å³ per atom, and is listed with 7 atoms in its primitive cell. On its own mesh of k-points, that structure's gap is zero in r²SCAN (a full calculation may find another magnetic order).", "DFT often gives a metal weak moments that the real one lacks, so this one's may not be real."]}, "run_times": {"relaxation_and_ground_state": ["The learned potential PET-MAD, first guess at the structure, which DFT may not use (7 atoms): 15 s on 4 vCPUs (AMD EPYC).", "r²SCAN single point, 10 runs: from 12 s (7 atoms, 200 k-points, light settings) to 2.8 min (7 atoms, 200 k-points, spin-polarised, light settings) on 4 vCPUs (Intel Xeon), summing to 11 min.", "r²SCAN single point (14 atoms, 128 k-points, spin-polarised, light settings): 1.7 min on 16 vCPUs (Intel Xeon).", "r²SCAN relaxation (7 atoms, 243 k-points, spin-polarised, 7 steps): 28 s on 16 vCPUs (Intel Xeon).", "r²SCAN single point with band energies (7 atoms, 512 k-points, bands at 111 k-points, spin-polarised): 20 s on 16 vCPUs (AMD EPYC).", "Together these used 84 vCPU-minutes."]}}